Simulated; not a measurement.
{"material": "amorphous Zn₇₉In₁₂Ga₉ oxide", "family": "amorphous oxide semiconductors", "design": {"base": "Zn", "second": "Ga", "second_percent": 9, "third": "In", "third_percent": 12, "fourth": null, "fourth_percent": 0}, "nominal_atomic_percent": {"Ga": 4.28, "In": 5.7, "O": 52.49, "Zn": 37.53}, "method": "One cell of this glass, which learned potentials quenched from the melt and DFT then relaxed. One cell's values scatter about the glass's. Springs kept the hot anions from pairing. So fast a quench leaves more disorder than a real glass has, and the composition may really crystallise or unmix. VASP then calculated the cells in r²SCAN+rVV10 at one k-point, without spin. A cell counts as relaxed if no force is over 0.15 eV/Å. A learned potential proposes how the ions follow a strain or a field, and directions in which it slides are pinned. That can leave one cell's modulus a fifth too high. The moduli are Voigt's averages, an upper bound. Neighbours are counted within 1.32 times the cation's usual distance to its three nearest anions, and their means are over the cations. The mean bond length averages each kind of bond's median. The formation energy is from the elements' crystals and molecules, whose runs had their own cutoff and k-meshes, with no correction. The electrons' responses are plain r²SCAN's. ε∞ is from our DFT code, by perturbation theory on a 3×3×3 mesh, with the cells as VASP had relaxed them. The ions' part of κ is VASP's, with Born charges from a finite field at one k-point. The spectrum is VASP's, of independent electrons on a 3×3×3 mesh, with the empty bands raised by HSE06's shift. Tauc's line is fitted where α is 30,000 to 200,000 per cm, and no gap is given where it ends well below the cells' lowest transitions. The index is at 633 nm, from our DFT code's ε∞, with that spectrum's dispersion.", "check_against_measurements": {"summary": "Against measurements on dense films and bulk glasses of oxides and oxynitrides, this method's mean error, and its root-mean-square error in a change, were: density 1% low and 5% (45 cases); Young's modulus 18% low and 21% (29 cases); index 1% high and 3% (34 cases); dielectric constant κ 3% low and 37% (76 cases); Tauc gap 13% low and 23% (31 cases, and 1 with no value). Over amorphous materials of all sorts, they were 1% high and 2% for 50 bond lengths, and 1% high and 13% for 53 coordination numbers. No formation energy or thermal conductivity was compared. Those cases had ε∞ from VASP's finite field at one k-point, so the index and κ with our DFT code's ε∞ haven't been compared with measurements.", "properties": {"density": {"bar": "met", "least_change_taken_as_resolved": "12%"}, "Young's modulus": {"bar": "missed, with an error in a change of 21% (23% among films), against a bar of 11% and 64% for predicting no change", "least_change_taken_as_resolved": "26%"}, "refractive index": {"bar": "missed, with an error in a change of 4.1% among films, against a bar of 3.5% and 19% for predicting no change", "least_change_taken_as_resolved": "7%"}, "dielectric constant κ": {"bar": "missed, with an error in a change of 37% (45% among films), against a bar of 15% and 90% for predicting no change", "least_change_taken_as_resolved": "57%"}, "mean bond length": {"bar": "missed, with an error in a change of 2.7% among films, against a bar of 2% and 22% for predicting no change", "least_change_taken_as_resolved": "4%"}, "mean coordination number": {"bar": "missed, with an error in a change of 13% (15% among films), against a bar of 10% and 69% for predicting no change", "least_change_taken_as_resolved": "17%"}}}, "atoms_in_the_cell": {"Ga": 5, "In": 5, "O": 52, "Zn": 37}, "density_g_per_cm3": 5.703, "youngs_modulus_gpa": 90.856, "mean_coordination": 4.213, "mean_bond_length_angstrom": 1.995, "formation_energy_ev_per_atom": -1.625, "static_dielectric_constant": 13.592, "refractive_index": 2.129, "bulk_modulus_gpa": 115.308, "shear_modulus_gpa": 33.191, "electronic_dielectric_constant": 4.241, "hse06_gap_between_levels_at_gamma_ev": 2.292, "failures": [], "structure_from_the_learned_potential": {"cubic_cell_side_angstrom": 10.705, "positions_angstrom": {"Ga": [[7.355, 7.241, 0.818], [6.746, 1.35, 9.086], [8.523, 4.525, 1.533], [2.59, 7.805, 0.04], [1.762, 10.282, 9.036]], "In": [[10.161, 1.571, 10.619], [0.182, 7.267, 8.57], [5.074, 10.215, 4.035], [1.422, 2.542, 7.635], [5.141, 6.325, 5.023]], "O": [[9.032, 0.435, 1.269], [1.289, 8.654, 4.891], [1.072, 6.124, 7.08], [8.023, 0.135, 8.535], [8.415, 1.98, 6.218], [0.771, 7.565, 10.574], [8.975, 9.399, 4.444], [1.377, 2.507, 3.758], [8.45, 4.87, 7.257], [2.631, 0.947, 8.245], [9.681, 5.945, 1.909], [5.517, 1.94, 7.827], [9.283, 1.272, 3.804], [10.283, 2.454, 8.747], [0.12, 10.379, 9.829], [4.735, 3.056, 0.762], [2.93, 9.638, 10.423], [3.401, 0.234, 5.377], [1.562, 1.834, 0.604], [0.358, 0.805, 6.492], [6.469, 0.269, 2.538], [7.635, 2.819, 9.788], [6.768, 7.777, 8.416], [10.106, 5.514, 9.456], [3.55, 0.006, 2.491], [7.361, 5.455, 0.401], [6.299, 10.461, 5.666], [9.356, 8.129, 7.481], [1.682, 5.683, 4.066], [6.972, 7.556, 2.58], [8.446, 8.606, 0.169], [1.843, 4.634, 1.17], [2.982, 7.485, 1.777], [5.953, 0.366, 10.518], [4.301, 8.252, 3.984], [3.67, 6.615, 6.498], [7.339, 3.514, 2.493], [0.801, 9.628, 2.111], [9.562, 6.611, 4.996], [4.675, 5.536, 3.084], [5.896, 4.438, 5.685], [4.666, 2.273, 3.539], [4.708, 9.566, 7.989], [1.635, 8.918, 7.77], [9.873, 3.326, 1.105], [6.766, 7.423, 5.682], [3.179, 3.328, 6.314], [3.354, 6.984, 9.287], [5.416, 4.895, 8.882], [5.582, 7.883, 0.281], [2.624, 3.811, 8.904], [0.348, 3.606, 6.095]], "Zn": [[10.583, 6.057, 3.513], [4.449, 3.555, 7.957], [10.132, 8.451, 5.683], [7.369, 10.17, 0.948], [7.992, 7.716, 4.165], [4.725, 3.052, 5.217], [3.457, 8.182, 7.638], [6.24, 8.971, 6.875], [1.697, 10.204, 6.072], [1.989, 6.981, 5.546], [5.43, 3.833, 2.545], [6.161, 3.971, 10.374], [0.281, 5.548, 0.415], [8.247, 8.992, 8.912], [7.395, 3.519, 6.333], [9.018, 4.019, 8.966], [10.126, 5.249, 6.349], [2.832, 5.618, 2.458], [7.969, 1.719, 2.479], [10.36, 9.086, 0.564], [10.007, 10.37, 3.049], [8.014, 0.38, 5.111], [1.913, 3.977, 4.98], [5.401, 6.702, 9.357], [4.288, 0.606, 7.125], [0.87, 3.095, 2.037], [2.896, 1.389, 3.825], [10.332, 2.109, 5.119], [2.714, 5.524, 8.044], [2.382, 8.797, 3.201], [2.109, 0.107, 1.187], [7.767, 6.624, 7.216], [5.027, 1.236, 1.53], [4.935, 9.529, 9.941], [9.444, 1.03, 7.604], [4.992, 7.483, 2.252], [2.887, 3.303, 0.05]]}}, "structure_relaxed_by_dft": {"cubic_cell_side_angstrom": 10.671, "positions_angstrom": {"Ga": [[7.352, 7.199, 0.839], [6.733, 1.344, 9.038], [8.491, 4.509, 1.539], [2.582, 7.789, 0.049], [1.763, 10.266, 8.995]], "In": [[10.115, 1.578, 10.578], [0.179, 7.268, 8.547], [5.065, 10.172, 4.03], [1.429, 2.541, 7.592], [5.122, 6.3, 5.017]], "O": [[9.0, 0.439, 1.252], [1.278, 8.635, 4.869], [1.049, 6.12, 7.057], [7.984, 0.111, 8.465], [8.403, 1.975, 6.209], [0.761, 7.55, 10.55], [8.939, 9.378, 4.438], [1.377, 2.502, 3.746], [8.391, 4.835, 7.244], [2.657, 0.976, 8.244], [9.617, 5.97, 1.894], [5.556, 1.983, 7.74], [9.264, 1.293, 3.782], [10.267, 2.453, 8.711], [0.106, 10.352, 9.779], [4.711, 3.037, 0.75], [2.929, 9.618, 10.384], [3.407, 0.235, 5.353], [1.55, 1.83, 0.598], [0.38, 0.818, 6.463], [6.449, 0.224, 2.529], [7.642, 2.78, 9.795], [6.733, 7.759, 8.422], [10.039, 5.533, 9.428], [3.53, 10.626, 2.49], [7.326, 5.415, 0.387], [6.274, 10.452, 5.661], [9.311, 8.107, 7.459], [1.682, 5.678, 4.034], [6.948, 7.481, 2.604], [8.43, 8.574, 0.19], [1.841, 4.624, 1.147], [2.983, 7.463, 1.784], [5.932, 0.365, 10.472], [4.304, 8.207, 4.012], [3.647, 6.575, 6.487], [7.31, 3.491, 2.505], [0.795, 9.604, 2.114], [9.533, 6.592, 4.978], [4.662, 5.502, 3.087], [5.838, 4.414, 5.694], [4.658, 2.219, 3.493], [4.691, 9.551, 7.95], [1.629, 8.888, 7.739], [9.859, 3.343, 1.084], [6.738, 7.392, 5.695], [3.173, 3.272, 6.27], [3.351, 6.96, 9.266], [5.429, 4.881, 8.83], [5.577, 7.871, 0.309], [2.62, 3.811, 8.854], [0.356, 3.622, 6.068]], "Zn": [[10.559, 6.074, 3.483], [4.442, 3.587, 7.872], [10.098, 8.436, 5.676], [7.343, 10.124, 0.939], [7.965, 7.678, 4.181], [4.73, 2.998, 5.169], [3.456, 8.158, 7.602], [6.244, 8.957, 6.864], [1.707, 10.174, 6.036], [1.972, 6.96, 5.523], [5.404, 3.813, 2.525], [6.137, 3.941, 10.33], [0.272, 5.531, 0.412], [8.226, 8.956, 8.907], [7.305, 3.459, 6.389], [8.989, 4.01, 8.945], [10.063, 5.238, 6.347], [2.84, 5.589, 2.434], [7.926, 1.694, 2.472], [10.323, 9.067, 0.579], [9.979, 10.348, 3.053], [8.0, 0.384, 5.111], [1.919, 3.985, 4.953], [5.375, 6.675, 9.352], [4.298, 0.631, 7.09], [0.872, 3.092, 2.033], [2.87, 1.363, 3.793], [10.274, 2.146, 5.106], [2.683, 5.523, 8.021], [2.378, 8.773, 3.192], [2.103, 0.106, 1.172], [7.718, 6.586, 7.232], [5.008, 1.212, 1.509], [4.93, 9.482, 9.898], [9.437, 1.003, 7.584], [4.98, 7.474, 2.258], [2.874, 3.282, 0.023]]}}, "run_times": ["r²SCAN response to a field in our DFT code, 4 runs (99 to 101 atoms): 27 to 30 s each on one H100."]}